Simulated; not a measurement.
{"formula": "MnFe4Si3", "space_group": "Amm2", "property": "Bader charges", "method": {"name": "r²SCAN, with Bader's analysis of the density", "program": "our DFT code", "known_error": "In our tests on over 100 crystals, our DFT code's and VASP's mean charges of an element differed by 0.01 e in the median, and by about 0.3 e at most, in perchlorates, where our DFT code's match a calculation with all the electrons."}, "notes": ["Sites are numbered by element in the order of the structure's list, and are given only where an element's atoms differ by 0.05 e or more.", "A Bader charge is not an oxidation state: in a salt it's usually smaller, and in an alloy it also counts how the atoms share the space.", "Our own script averages the atoms' charges, and gives any maximum of the density on a bond between two like atoms of a non-metal or metalloid to those atoms.", "Electrons between the atoms, as in an electride, count as an atom's unless the density has a maximum there.", "The remaining notes are on the crystal's structure and ground state.", "r²SCAN puts the magnetic metals Cr, Fe and Co too low in energy beside many of their compounds, so one that has been made can seem unstable, most of all where that element is among its competing phases.", "r²SCAN can give a metal moments that are too large, or that the real one lacks, and can choose the wrong order."], "caution": "The crystal's structure or ground state is in some doubt; see the notes after the results.", "values": {"mean_charges_e": {"Mn": 0.53, "Fe": 0.02, "Si": -0.2}, "charges_of_unlike_sites_e": {"Fe1": 0.08, "Fe2": 0.08, "Fe3": 0.24, "Fe4": -0.12, "Si1": -0.23, "Si2": -0.12, "Si3": -0.25, "Si4": -0.18}, "mean_basin_volumes_Å3": {"Mn": 11.1, "Fe": 11.1, "Si": 12.5}}, "structure": {"cell": {"a": 4.657, "b": 11.616, "c": 6.865}, "sites": [["Mn", "4d", 0, 0.1154, 0], ["Fe", "2a", 0, 0, 0.3623], ["Fe", "2b", 0.5, 0, 0.8619], ["Fe", "4e", 0.5, 0.1156, 0.2344], ["Fe", "8f", 0.2491, 0.17, 0.6163], ["Si", "2a", 0, 0, 0.7073], ["Si", "2b", 0.5, 0, 0.5132], ["Si", "4d", 0, 0.198, 0.3204], ["Si", "4e", 0.5, 0.1977, 0.9156]], "relaxed_in": "r²SCAN", "starting_structure": "a calculated one from the Materials Project"}, "ground_state": {"method": "r²SCAN", "program": "our DFT code", "energy_above_hull_meV_per_atom": 15, "magnetic_order": "ferromagnetic", "kind_of_order_is_decided_in_this_method": false}, "notes_on_the_results": {"notes": ["The remaining notes are on the crystal's structure and ground state.", "The magnetic order is undecided, since the lowest states are too close to rank with confidence."]}, "run_times": {"this_property": ["Our DFT code, r²SCAN single point with Bader charges (16 atoms, 480 k-points, spin-polarised): 2.0 min on 16 vCPUs (AMD EPYC)."]}}